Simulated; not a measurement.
{"formula": "Y4As3Te", "space_group": "Pmmm", "property": "relaxed structure and formation energy", "method": {"name": "r²SCAN+rVV10", "program": "dft", "known_error": "On compounds with a large volume per atom in our tests, it missed measured formation enthalpies by 0.06 eV per atom and volumes by 1.7% on average. Its competing phases and elements may have used any of our builds. Put on one zero, their energies agreed within 0.13 meV per atom in nine of ten, but about one magnetic run in fifty ended in another state."}, "notes": ["A learned potential took the relaxation's first steps, and DFT finished it. No distortion of lower symmetry was looked for, except any that an order of spins or orbitals brings, so the crystal may be unstable against one.", "The values with spin–orbit coupling rest on a further run, with no atom moved. All the others leave it out.", "The hull is built from a list of measured and predicted phases of these elements, in the same method. Most of those were relaxed by a learned potential and then loosely by DFT, which in a few left the potential's cell as it was.", "In our tests the cohesive energies of 22 transition metals missed by 0.4 eV per atom on average, and a compound carries its elements' errors in proportion.", "The states at the Fermi level are averaged over about 0.1 eV.", "A label such as Y1 counts that element's sites, in the structure's order.", "The formation energy is relative to hcp Y (ferromagnetic in r²SCAN+rVV10, unlike the real metal; the moments lower that metal by about 40 meV per Y atom), grey As and trigonal Te."], "structure": {"cell": {"a": 4.146, "b": 5.897, "c": 8.353}, "sites": [["Y", "1a", 0, 0, 0], ["Y", "1c", 0, 0, 0.5], ["Y", "2t", 0.5, 0.5, 0.2293], ["As", "1e", 0, 0.5, 0], ["As", "2s", 0.5, 0, 0.2508], ["Te", "1g", 0, 0.5, 0.5]], "relaxed_in": "r²SCAN+rVV10", "before_relaxation": {"source": "a calculated one from the Alexandria database", "space_group": "Pmmm", "cell": {"a": 4.167, "b": 5.932, "c": 8.399}, "sites": [["Y", "1a", 0, 0, 0], ["Y", "1c", 0, 0, 0.5], ["Y", "2t", 0.5, 0.5, 0.2294], ["As", "1e", 0, 0.5, 0], ["As", "2s", 0.5, 0, 0.2508], ["Te", "1g", 0, 0.5, 0.5]]}}, "values": {"formation_energy_eV_per_atom": -1.792, "energy_above_hull_meV_per_atom": 31, "cohesive_energy_eV_per_atom": 5.42, "band_gap_eV": 0.0, "states_at_fermi_level_per_eV_per_atom": 0.23, "unenhanced_sommerfeld_coefficient_mJ_per_K2_per_mol_of_atoms": 0.55, "density_g_per_cm3": 5.76, "volume_Å3_per_atom": 25.53, "magnetic_order": "none", "formation_energy_with_spin_orbit_eV_per_atom": -1.79, "band_gap_with_spin_orbit_eV": 0.0, "states_at_fermi_level_with_spin_orbit_per_eV_per_atom": 0.23, "dimensions_of_bonding": 3, "is_polar": false, "nearest_neighbours_Å": {"Y–As": 2.82, "Y–Te": 2.95}, "neighbours": {"Y1": "6 As at 2.95 Å [YAs₆ octahedron]", "Y2": "4 As at 2.94 Å and 2 Te at 2.95 Å [YAs₄Te₂ octahedron]", "Y3": "4 As (2 at 2.82 and 2 at 2.95 Å) and 2 Te at 3.07 Å [YAs₄Te₂ octahedron, angles 85 to 95°]", "As1": "6 Y (4 at 2.82 and 2 at 2.95 Å)", "As2": "6 Y (2 at 2.94 and 4 at 2.95 Å)", "Te": "6 Y (2 at 2.95 and 4 at 3.07 Å)"}, "shortest_distances_of_other_pairs_Å": {"Y–Y": 3.83}, "lowest_mixture_of_other_formulas": [{"formula": "Y6As5Te", "space_group": "C2/m", "share_of_atoms": 0.5, "formation_energy_eV_per_atom": -1.825, "structure_is_from": "Alexandria"}, {"formula": "Y3As2Te", "space_group": "P-3m1", "share_of_atoms": 0.5, "formation_energy_eV_per_atom": -1.81, "structure_is_from": "OQMD"}], "energy_above_that_mixture_meV_per_atom": 25}, "notes_on_the_results": {"notes": ["Through its 6 As, Y1 shares edges with 12 Y, and corners with 6 Y (Y–As–Y 180°). Through their 4 As and 2 Te, Y2 and Y3 each share edges with 12 Y, and corners with 6 Y (Y–As/Te–Y 173 to 180°).", "The crystal lies 31 meV per atom above another structure of this formula, one built by analogy with a form of Y₄P₃Te, in space group P6_3/mmc. That structure has a formation energy of −1.823 eV per atom and 25.6 Å³ per atom, and is listed with 16 atoms in its primitive cell. On its own mesh of k-points, that structure's gap is zero in r²SCAN+rVV10.", "The relaxed crystal is itself among the listed phases, one from Alexandria.", "No lower state came from starting with parallel spins."]}, "run_times": {"relaxation_and_ground_state": ["The learned potential PET-MAD, first guess at the structure, which DFT may not use (8 atoms): 10 s on 4 vCPUs (AMD EPYC).", "r²SCAN+rVV10 single point, 5 runs (8 atoms): from 8 s (48 k-points, spin-polarised) to 22 s (420 k-points) on 4 vCPUs, summing to 63 s.", "r²SCAN+rVV10 relaxation (8 atoms, 200 k-points, 5 steps): 11 s on 4 vCPUs (AMD EPYC 9R45).", "r²SCAN+rVV10 single point with band energies (8 atoms, 210 k-points, bands at 204 k-points): 39 s on 4 vCPUs (Intel Xeon Platinum 8259CL).", "r²SCAN+rVV10 single point with density of states (8 atoms, 108 k-points, 864-point k-mesh for the density of states): 26 s on 4 vCPUs (Intel Xeon Platinum 8488C).", "r²SCAN+rVV10+SOC single point with density of states (8 atoms, 108 k-points, 864-point k-mesh for the density of states): 44 s on 4 vCPUs (Intel Xeon 6975P-C).", "Together these used 13 vCPU-minutes."]}}